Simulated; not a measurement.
{"formula": "Ni4TiS4", "space_group": "I-42m", "property": "Bader charges", "method": {"name": "r²SCAN, with Bader's analysis of the density", "program": "our DFT code", "known_error": "In our tests on over 100 crystals, our DFT code's and VASP's mean charges of an element differed by 0.01 e in the median, and by about 0.3 e at most, in perchlorates, where our DFT code's match a calculation with all the electrons."}, "notes": ["Sites are numbered by element in the order of the structure's list, and are given only where an element's atoms differ by 0.05 e or more.", "A Bader charge is not an oxidation state: in a salt it's usually smaller, and in an alloy it also counts how the atoms share the space.", "Our own script averages the atoms' charges, and gives any maximum of the density on a bond between two like atoms of a non-metal or metalloid to those atoms.", "Electrons between the atoms, as in an electride, count as an atom's unless the density has a maximum there."], "caution": "The crystal's structure or ground state is in some doubt; see the notes after the results.", "structure": {"cell": {"a": 5.21, "c": 10.286}, "sites": [["Ni", "4c", 0, 0.5, 0], ["Ni", "4e", 0, 0, 0.2549], ["Ti", "2a", 0, 0, 0], ["S", "8i", 0.2454, 0.2454, 0.372]], "relaxed_in": "r²SCAN", "starting_structure": "a calculated one from the Alexandria database"}, "values": {"mean_charges_e": {"Ni": 0.44, "Ti": 1.54, "S": -0.82}, "charges_of_unlike_sites_e": {"Ni1": 0.39, "Ni2": 0.48}, "mean_basin_volumes_Å3": {"Ni": 12.6, "Ti": 9.0, "S": 20.1}}, "ground_state": {"method": "r²SCAN", "program": "our DFT code", "energy_above_hull_meV_per_atom": 131, "magnetic_order": "antiferromagnetic", "kind_of_order_is_decided_in_this_method": false}, "notes_on_the_results": {"notes": ["The remaining notes are on the crystal's structure and ground state.", "The magnetic order is undecided, since the lowest states are too close to rank with confidence. DFT often gives a metal weak moments that the real one lacks, so this one's may not be real."]}, "run_times": {"this_property": ["Our DFT code, r²SCAN single point with Bader charges (18 atoms, 300 k-points, spin-polarised): 1.9 min on 16 vCPUs (Intel Xeon)."]}}